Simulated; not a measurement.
{"formula": "Ag2AuPS4", "space_group": "Fmm2", "property": "orbital make-up of the electronic states", "method": {"name": "r²SCAN, with Löwdin's projections of the states", "program": "our DFT code", "known_error": "In our tests on 61 crystals, our DFT code and VASP agreed within 0.05 eV on a centre and 1 point on a share nine times in ten, but another choice of orbitals often changes a share by 10 to 60% of itself, and typically moves a centre by 0.1 eV, or by 0.3 for an early metal's d and 0.7 for a metal's p."}, "notes": ["Our DFT code projects the states on free atoms' orbitals, made orthogonal by Löwdin's method, and our own script averages over energy, so counts and shares are approximate.", "A shell's centre is the mean energy of the middle 80% of its filled states, over all its element's atoms, and its marks are the means around their 10% and 90% points. Its count includes its share of the bonds, so a formally empty shell has one too.", "Energies are from the valence-band top, and states are counted down to −12 eV, or −17 for P 3p and S 3p. A shell may have gaps between its marks, so its centre is a mean and needn't be a level. Weight in a distant band can pull a mark far out, and the centre too.", "The shares of the highest filled and the lowest empty state are means over any states that are degenerate with them. Those within 0.3 eV can differ, since a flatter band nearby can outweigh that state.", "These states are calculated without spin–orbit coupling, which would split Au 5d.", "The remaining notes are on the crystal's structure and ground state.", "r²SCAN puts Cu's and Ag's filled d levels too high, so such a compound's gap is typically 0.6 to 1.1 eV too narrow, and can close."], "caution": "Some of these results are doubtful; see the notes after them.", "structure": {"cell": {"a": 7.624, "b": 8.715, "c": 10.742}, "sites": [["Ag", "8b", 0.25, 0.25, 0], ["Au", "4a", 0, 0, 0.1752], ["P", "4a", 0, 0, 0.7515], ["S", "8c", 0, 0.2011, 0.8431], ["S", "8d", 0.2063, 0, 0.6175]], "relaxed_in": "r²SCAN", "starting_structure": "a calculated one from the Alexandria database"}, "values": {"filled_shells": {"Ag 4d": {"electrons_per_atom": 9.8, "centre_eV": -3.3, "lower_mark_eV": -4.6, "upper_mark_eV": -1.6}, "Au 5d": {"electrons_per_atom": 9.6, "centre_eV": -3.19, "lower_mark_eV": -5.3, "upper_mark_eV": -1.7}, "P 3p": {"electrons_per_atom": 2.8, "centre_eV": null, "lower_mark_eV": null, "upper_mark_eV": -3.0}, "S 3p": {"electrons_per_atom": 4.7, "centre_eV": -3.52, "lower_mark_eV": -6.9, "upper_mark_eV": -0.7}}, "shares_within_0.3_eV_of_the_valence_band_top_percent": {"S 3p": 68, "Ag 4d": 20, "Au 5d": 7, "the rest": 4}, "shares_within_0.3_eV_of_the_conduction_band_bottom_percent": {"S 3p": 20, "Au 5d": 7, "P 3p": 6, "Ag 4d": 1, "the rest": 66}, "shares_of_the_highest_filled_state_percent": {"S 3p": 72, "Ag 4d": 22, "Au 5d": 4, "the rest": 1}, "shares_of_the_lowest_empty_state_percent": {"S 3p": 15, "Au 5d": 8, "P 3p": 5, "Ag 4d": 1, "the rest": 71}}, "ground_state": {"method": "r²SCAN", "program": "our DFT code", "energy_above_hull_meV_per_atom": 59, "magnetic_order": "none"}, "notes_on_the_results": {"notes": ["Part of P 3p lies far down, among the s bands, which pull its lower mark down to −13.9 eV, and can pull its centre too, which comes out at −8.13 eV, so neither is given as a value.", "The rest of the states lies in shells that aren't named, such as most elements' outer s, or in no orbital, as between the atoms. At the conduction-band bottom it is so large that the named shells are a poor description. Most metals' empty p shells aren't projected on, so their neighbours' counts and shares take in part of that weight."]}, "run_times": {"this_property": ["Our DFT code, r²SCAN single point with density of states (8 atoms, 5×5×5 k-mesh, 11×11×11 k-mesh for the density of states): 21 s on 16 vCPUs (AMD EPYC)."]}}